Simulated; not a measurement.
{"formula": "SrFeGaP", "space_group": "P4/nmm", "property": "magnetocrystalline anisotropy and orbital moments", "method": {"name": "r²SCAN with spin–orbit coupling, in the projected form, by second variation, summed by tetrahedra", "program": "dft", "known_error": "On 20 ferromagnetic metals in our tests, given their measured structures and orders, it had the measured easy direction for 16 and the anisotropy constant within a factor of two for 10, but another order can reverse its sign. r²SCAN has no unique form for spins that can tilt. On 60 random magnets with small cells, in the DFT code but with smearing, older PAW data and coarser k-meshes, the spin–orbit part in its multicollinear form, which we trust less, differed from the projected form's by a median of 21%, and had the other sign for 6. In the projected form, second variation came within 10% of self-consistent runs for 56 of the 58 of those that had both."}, "notes": ["In the calculated order, spins are opposed in half of the Fe–Fe pairs at 2.71 Å and in all at 3.83 Å. The real crystal's pattern can be another.", "The anisotropy is for 0 K, and includes the dipolar energy. We haven't tested the orbital moments against measurements.", "The remaining notes are on the crystal's structure and ground state.", "r²SCAN puts the magnetic metals Cr, Fe and Co too low in energy beside many of their compounds, so one that has been made can seem unstable, most of all where that element is among its competing phases.", "In square sheets of Fe in tetrahedra, r²SCAN gives moments that are too large, and often a gap. Real crystals with such sheets are mostly metals, with smaller moments or, as in FeSe and LiFeAs, no magnetic order.", "r²SCAN can give a metal moments that are too large, or that the real one lacks, and can choose the wrong order."], "caution": "The crystal's structure or ground state is in some doubt; see the notes after the results.", "structure": {"origin_choice": 2, "cell": {"a": 3.829, "c": 11.489}, "sites": [["Sr", "2c", 0.25, 0.25, 0.2474], ["Fe", "2a", 0.75, 0.25, 0], ["Ga", "2b", 0.75, 0.25, 0.5], ["P", "2c", 0.25, 0.25, 0.8877]], "relaxed_in": "r²SCAN", "starting_structure": "a calculated one from the Alexandria database"}, "values": {"anisotropy_constant_MJ_per_m3": 0.27, "anisotropy_energy_meV_per_magnetic_atom": 0.14, "easy_axis": "[1 −1 0]", "hard_axis": "[110]", "direction_is_clear_of_the_k_point_error": true, "orbital_moments_μB": {"spins along [1 −1 0]": {"Fe": 0.058}, "spins along c": {"Fe": 0.051}}}, "ground_state": {"method": "r²SCAN", "program": "dft", "energy_above_hull_meV_per_atom": 146, "magnetic_order": "antiferromagnetic"}, "notes_on_the_results": {"notes": ["Spin–orbit coupling is added to the collinear state by second variation. In r²SCAN the spin moments within atomic spheres are Fe ±2.47 μB.", "The easiest direction is [1 −1 0]. Spins along c cost 0.143 meV per magnetic atom more, and along [110], the hardest, 0.167. The barrier between the first two is K = 0.271 MJ/m³, to within about 0.009 from the k-points and how they are summed. The order has less symmetry than the crystal, and these directions are for one of its domains.", "In meV per magnetic atom, the energy along c less that along [1 −1 0] is made of +0.108 from spin–orbit coupling in second variation with smearing, +0.000 from removing the smearing and +0.034 from the dipolar fields between the atoms (without a sample's shape). Half the change in each element's spin–orbit energy is Sr +0.002, Fe +0.096, Ga +0.000, P +0.011. That splits what two elements cause together equally between them, and would add up to the first part if second order were exact.", "Orbital moments are means over a site's atoms, projected on orthogonalised (Löwdin) atomic orbitals, in second variation, and positive where parallel to the atom's spin.", "The dipolar part is summed over the spin density of the run without spin–orbit coupling. It leaves out each atom's field on itself, taking an atom to be all the points that lie nearest to it. With touching spheres as the atoms, it would be +0.033 meV per magnetic atom, in place of +0.034.", "In its projected form, r²SCAN sees the spin density only along the direction that is being tested, so a tilt of the spins away from that direction has no exchange field.", "The finest k-mesh has 1,176 points. The directions' energies are summed on it by tetrahedra, which have no smearing but converge more slowly with the k-mesh. The density, the spin and orbital moments and the elements' shares have a Gaussian smearing of 0.1 eV. The PAW data and the cutoff, of 561 eV, are the defaults of the DFT code.", "The remaining notes are on the crystal's structure and ground state.", "In its magnetic order, a distortion strains the crystal by up to 0.9%, which is averaged out in the structure that is given."]}, "run_times": {"this_property": ["r²SCAN single point (16 atoms, 147 k-points, spin-polarised): 41 s on 8 vCPUs (Intel Xeon).", "NumPy and SciPy, dipolar sum over the spin density: 9 s on 8 vCPUs (Intel Xeon).", "r²SCAN single point with force-theorem magnetic anisotropy, continued from the converged state (16 atoms, 147 k-points, 1,176-point k-mesh for the non-self-consistent bands, spin-polarised): 12 min on 8 vCPUs (Intel Xeon).", "Together these used 1.8 vCPU-hours."]}}